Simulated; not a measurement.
{"formula": "Pd3Pt", "space_group": "Cmmm", "property": "Bader charges", "method": {"name": "r²SCAN, with Bader's analysis of the density", "program": "our DFT code", "known_error": "In our tests on over 100 crystals, our DFT code's and VASP's mean charges of an element differed by 0.01 e in the median, and by about 0.3 e at most, in perchlorates, where our DFT code's match a calculation with all the electrons."}, "notes": ["A Bader charge is not an oxidation state: in a salt it's usually smaller, and in an alloy it also counts how the atoms share the space.", "Our own script averages the atoms' charges, and gives any maximum of the density on a bond between two like atoms of a non-metal or metalloid to those atoms.", "Electrons between the atoms, as in an electride, count as an atom's unless the density has a maximum there.", "The values leave out spin–orbit coupling.", "The remaining notes are on the crystal's structure and ground state.", "The magnetic orders were compared without spin–orbit coupling, which is strong on Pt, and can change which is lowest."], "caution": "The crystal's structure or ground state is in some doubt; see the notes after the results.", "structure": {"cell": {"a": 5.54, "b": 7.861, "c": 2.76}, "sites": [["Pd", "2a", 0, 0, 0], ["Pd", "4f", 0.25, 0.25, 0.5], ["Pt", "2b", 0.5, 0, 0]], "relaxed_in": "r²SCAN", "starting_structure": "a calculated one, made by putting other elements into a structure from the Materials Project or the Crystallography Open Database and relaxing it with the learned potential PET-OMat"}, "values": {"mean_charges_e": {"Pd": 0.06, "Pt": -0.19}, "mean_basin_volumes_Å3": {"Pd": 14.5, "Pt": 16.6}}, "ground_state": {"method": "r²SCAN", "program": "our DFT code", "energy_above_hull_meV_per_atom": 0, "magnetic_order": "ferromagnetic"}, "notes_on_the_results": {"notes": ["The remaining notes are on the crystal's structure and ground state.", "DFT often gives a metal weak moments that the real one lacks, so this one's may not be real."]}, "run_times": {"this_property": ["Our DFT code, r²SCAN single point with Bader charges (4 atoms, 3,456 k-points, spin-polarised): 33 s on 16 vCPUs (AMD EPYC)."]}}